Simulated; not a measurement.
{"formula": "RbAgUS3", "space_group": "Cmcm", "property": "surface energy and band edges", "of": {"face": "(0 2 1)", "terminations": ["Rb, with half a plane of S at 0.36 Å and U at 1.59 Å beneath it as cut", "Ag, with half a plane of S at 0.31 Å and S at 1.25 Å beneath it as cut"]}, "method": {"name": "r²SCAN+rVV10 on a slab", "program": "dft"}, "notes": ["The cut isn't flat, but goes round some atoms.", "The cut breaks 13.4 Rb–S (3.32 to 3.57 Å), 1.9 Ag–S (2.47 Å) and 1.9 U–S (2.76 Å) bonds per nm², besides 3.8 Ag–U (3.40 Å) contacts, for the two new faces together.", "The slab's two sides differ, so its energy and stress are their means, and any pair of numbers is in the order of the terminations.", "The slab is bare and stoichiometric. A learned potential (PET-OMat) chose its cut.", "The values leave out spin–orbit coupling.", "The remaining notes are on the crystal's structure and ground state.", "A partly filled 5f shell has several states in r²SCAN, and a calculation can end in one that is up to 0.1 eV per atom above the lowest, with another gap and another ranking of the magnetic orders.", "The ground state's moments on uranium are the spins alone, without the orbital moments that spin–orbit coupling brings. The real moments on uranium, and their order, may be quite different, or they may vanish.", "r²SCAN puts the filled 5f levels of uranium too high and the empty ones too low, so the real gap may be much wider than r²SCAN's.", "r²SCAN+rVV10 can choose the wrong magnetic order, or give one to a crystal that really has none."], "caution": "Some of these results are doubtful; see the notes after them.", "structure": {"cell": {"a": 4.108, "b": 14.315, "c": 10.503}, "sites": [["Rb", "4c", 0, 0.2587, 0.25], ["Ag", "4c", 0, 0.5461, 0.25], ["U", "4a", 0, 0, 0], ["S", "4c", 0, 0.9408, 0.25], ["S", "8f", 0, 0.376, 0.5401]], "relaxed_in": "r²SCAN+rVV10", "starting_structure": "a measured one from the Crystallography Open Database", "slab": {"atoms": 36, "thickness_A": 17.8, "surface_cell": {"a": 4.11, "b": 12.87, "gamma": 80.8}}}, "values": {"mean_surface_energy_J_per_m2": null, "ionisation_energy_eV": null, "electron_affinity_eV": null}, "ground_state": {"method": "r²SCAN+rVV10", "program": "dft", "energy_above_hull_meV_per_atom": 0, "magnetic_order": "antiferromagnetic"}, "notes_on_the_results": {"notes": ["As cut, the slab has an electric field inside, from a polar cut or from charge that passes between its sides, and it wasn't relaxed. Another termination of this face needn't have one. Such a field tilts a slab's levels, and makes its energy depend on its thickness. So its figures are unreliable, and none is given as a value.", "The remaining notes are on the crystal's structure and ground state.", "In its magnetic order, a distortion shifts atoms by up to 0.01 Å, which is averaged out in the structure that is given."], "on_the_method": {"known_error": "None applies, since it gives no value."}}, "run_times": {"this_property": ["The learned potential PET-OMat, first guess at the structure, which DFT may not use (12 atoms): 9 s on 4 vCPUs (AMD EPYC).", "The learned potential PET-OMat, screening and relaxations of candidate slabs, 4 runs (at most 96 atoms): from 49 s (1 face) to 6.0 min (16 faces) on 16 vCPUs (AMD EPYC), summing to 10 min.", "r²SCAN+rVV10 relaxation in a fixed cell, 13 runs (spin-polarised, cell with vacuum): from 45 s (24 atoms, 18 k-points, 5 steps) to 8.0 min (36 atoms, 45 k-points, 4 steps) on 16 vCPUs (AMD EPYC), summing to 48 min.", "r²SCAN+rVV10 single point, 21 runs (spin-polarised): from 31 s (12 atoms, 112 k-points) to 15 min (36 atoms, 112 k-points, cell with vacuum) on 16 vCPUs (AMD EPYC), summing to 1.9 h.", "r²SCAN+rVV10 single point with band energies, 4 runs (spin-polarised): from 14 s (12 atoms, 81 k-points, bands at 1 k-point) to 14 min (36 atoms, 112 k-points, bands at 35 k-points, cell with vacuum) on 16 vCPUs (AMD EPYC), summing to 24 min.", "r²SCAN+rVV10 single point with band energies (12 atoms, 24 k-points, bands at 1 k-point, spin-polarised): 24 s on 4 vCPUs (AMD EPYC).", "HSE06 single point with band energies, 2 runs (12 atoms, 24 k-points, bands at 5 k-points, spin-polarised): 12 to 13 min each on 16 vCPUs (AMD EPYC).", "PBEsol+U single point, 2 runs (12 atoms, 10 k-points, spin-polarised): 16 to 90 s each on 4 vCPUs (AMD EPYC).", "PBEsol+U search for the lowest filling of the orbitals (12 atoms, 10 k-points, spin-polarised, light settings): 4.6 min on 4 vCPUs (AMD EPYC).", "Together these used 59 vCPU-hours.", "These runs were for 7 cuts of its faces together."]}}